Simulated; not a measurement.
{"formula": "HfZr2Ni2Rh2As4", "space_group": "Pm", "property": "orbital make-up of the electronic states", "method": {"name": "r²SCAN, with Löwdin's projections of the states", "program": "our DFT code", "known_error": "In our tests on 61 crystals, our DFT code and VASP agreed within 0.05 eV on a centre and 1 point on a share nine times in ten, but another choice of orbitals often changes a share by 10 to 60% of itself, and typically moves a centre by 0.1 eV, or by 0.3 for an early metal's d and 0.7 for a metal's p."}, "notes": ["Our DFT code projects the states on free atoms' orbitals, made orthogonal by Löwdin's method, and our own script averages over energy, so counts and shares are approximate.", "A shell's centre is the mean energy of the middle 80% of its filled states, over all its element's atoms, and its marks are the means around their 10% and 90% points. Its count includes its share of the bonds, so a formally empty shell has one too.", "Energies are from the Fermi level, and states are counted down to −12 eV, or −17 for Hf 5d, Zr 4d, As 4s and As 4p. A shell may have gaps between its marks, so its centre is a mean and needn't be a level. Weight in a distant band can pull a mark far out, and the centre too.", "Densities of states are of both spins, and are converged to about 5%, except beside narrow peaks and in dips. Those at the Fermi level are averaged over about 0.1 eV, so beside a steep edge they take in its tail.", "The rest of the states lies in shells that aren't named, such as most elements' outer s, or in no orbital, as between the atoms. Most metals' empty p shells aren't projected on, so their neighbours' counts and shares take in part of that weight.", "These states are calculated without spin–orbit coupling, which would split Hf 5d."], "structure": {"cell": {"a": 6.501, "b": 3.856, "c": 7.339, "beta": 90.58}, "sites": [["Hf", "1a", 0, 0, 0], ["Zr", "1b", 0.0631, 0.5, 0.632], ["Zr", "1b", 0.5436, 0.5, 0.4829], ["Ni", "1a", 0.8881, 0, 0.3703], ["Ni", "1b", 0.1508, 0.5, 0.2558], ["Rh", "1a", 0.3587, 0, 0.7469], ["Rh", "1b", 0.6867, 0.5, 0.8742], ["As", "1a", 0.2635, 0, 0.4064], ["As", "1a", 0.762, 0, 0.6795], ["As", "1b", 0.3088, 0.5, 0.9612], ["As", "1b", 0.7848, 0.5, 0.1971]], "relaxed_in": "r²SCAN", "starting_structure": "a calculated one from the Open Quantum Materials Database"}, "values": {"filled_shells": {"Hf 5d": {"electrons_per_atom": 3.0, "centre_eV": -3.0, "lower_mark_eV": null, "upper_mark_eV": -0.6}, "Zr 4d": {"electrons_per_atom": 3.1, "centre_eV": -2.74, "lower_mark_eV": -7.4, "upper_mark_eV": -0.4}, "Ni 3d": {"electrons_per_atom": 8.9, "centre_eV": -2.16, "lower_mark_eV": -4.0, "upper_mark_eV": -0.9}, "Rh 4d": {"electrons_per_atom": 8.3, "centre_eV": -2.76, "lower_mark_eV": -5.0, "upper_mark_eV": -0.8}, "As 4s": {"electrons_per_atom": 1.5, "centre_eV": -12.04, "lower_mark_eV": -12.8, "upper_mark_eV": -8.1}, "As 4p": {"electrons_per_atom": 3.7, "centre_eV": -4.24, "lower_mark_eV": -6.2, "upper_mark_eV": -1.2}}, "states_at_the_fermi_level_per_eV_per_atom": 0.68, "mean_states_per_eV_per_atom_in_ranges_from_the_fermi_level": {"−1.5 to 0 eV": 0.74, "−0.3 to 0 eV": 0.74, "0 to 0.3 eV": 0.38, "0 to 1.5 eV": 0.41}, "shares_at_the_fermi_level_percent": {"Rh 4d": 29, "Zr 4d": 23, "As 4p": 19, "Ni 3d": 17, "Hf 5d": 7, "As 4s": 1, "the rest": 5}, "states_at_the_fermi_level_per_eV_per_atom_of_its_element": {"Hf 5d": 0.53, "Zr 4d": 0.85, "Ni 3d": 0.63, "Rh 4d": 1.07, "As 4s": 0.02, "As 4p": 0.35}}, "ground_state": {"method": "r²SCAN", "program": "our DFT code", "energy_above_hull_meV_per_atom": 73, "magnetic_order": "none"}, "notes_on_the_results": {"notes": ["Part of Hf 5d lies far down, among the s bands, which pull its lower mark down to −8.3 eV, so that isn't given as a value.", "Within 1.5 eV of the Fermi level the density of states, per eV and atom and averaged over about 0.1 eV, is highest (1.28) at the lower end of that range. Within 1.5 eV of the Fermi level it is lowest (0.22) at +0.55 eV."]}, "run_times": {"this_property": ["Our DFT code, r²SCAN single point with density of states (11 atoms, 270 k-points, 1,530-point k-mesh for the density of states): 2.5 min on 16 vCPUs (Intel Xeon)."]}}